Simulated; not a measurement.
{"subject": "wurtzite CdSe with Br on 1.39% of the Se sites (2.4×10²⁰ cm⁻³)", "series": ["Dopants on 1.39% of the Se sites of wurtzite CdSe (2.4×10²⁰ cm⁻³)", "Br on Se in wurtzite CdSe"], "host": {"name": "wurtzite CdSe", "space_group": "P6_3mc", "conventional_vectors_ang": {"a": [2.158, 3.738, 0.0], "b": [2.158, -3.738, 0.0], "c": [0.0, 0.0, -7.043]}, "about": "Its lattice was relaxed beforehand in our DFT code, with r²SCAN+rVV10.", "conduction_edge_at": "Γ", "valence_edge_at": "Γ"}, "cell": {"about": "One neutral dopant in a periodic cell with the undoped lattice, so the dopants form an ordered array, all of them substitutional, with no pairs, clusters or compensating defects. It doesn't show whether so much can be dissolved, or how much of it would be active in a real sample. In particular, one neutral dopant can't form a negative DX centre by taking another's electron.", "formula": "Cd72Se71Br", "nearest_dopants_apart_ang": 15.0, "vectors_ang": [[0.0, 14.952, 0.0], [-12.949, 7.476, 0.0], [0.0, 0.0, 21.129]]}, "structure": {"method": "r²SCAN in VASP 6.6.1 (our patched build), on a k-mesh of 3×3×3, through Γ, with our own optimiser. PBEsol first relaxed 6 starts with no symmetry in a cell of 72 atoms: the dopant on its site, with its neighbours moved out or in, with a bond broken in either of two ways, and shaken. r²SCAN then relaxed the lowest few there, each with the symmetry that it nearly had, and the best once more with no symmetry and a bond stretched. The lowest, and up to three others that might be lower at this concentration, were then relaxed in this cell. A form with less symmetry is taken only if it's lower by about 0.03 eV. In r²SCAN, a dopant whose valence differs from the replaced atom's began with a moment, and unless one is given lost it, or was lower without it. A hybrid's own relaxation, which wasn't run, might trap a carrier that this leaves free.", "site": "Se site, beside 4 Cd", "point_group": "3m", "keeps_the_site's_symmetry": true, "dopant's_move_ang": 0.01, "bonds_ang": ["Cd 2.881", "Cd 2.881", "Cd 2.881", "Cd 2.903"], "the_replaced_atom's_bonds_ang": ["Cd 2.641", "Cd 2.641", "Cd 2.641", "Cd 2.646"], "atoms_near_the_dopant_ang": ["Br 0.000 0.000 0.000", "Cd 0.000 2.718 0.956", "Cd -2.354 -1.359 0.956", "Cd 2.354 -1.359 0.956", "Cd 0.000 0.000 -2.903"]}, "lattice_strain": {"method": "r²SCAN in VASP 6.6.1 (our patched build): the doped cell's stress, less the undoped cell's and corrected for the plane waves' cutoff and the forces left on its atoms, over the host's stiffness. This is the strain that would free the cell, to first order, averaged over the dopant's orientations. It includes the free carriers' own effect. The bands below are at the undoped lattice, and the gap's further change is the undoped host's under this strain, in r²SCAN.", "known_error": "Against measured lattices, for 17 dopants in Si, Ge, diamond, GaAs, GaSb and two oxides, the median error in the strain over the dopants' density was 0.25 Å³, or 9%, with every sign right, which passed our check. In those oxides, Nb's in SrTiO₃ was 1% too large, and Sn's in In₂O₃ 37% too small. It has no layered host.", "mean_linear_strain_percent": 0.141, "by_axis_percent": {"across c": 0.12, "along c": 0.183}, "linear_strain_over_the_dopants'_density_ang3": 5.78, "gap's_further_change_eV": -0.011}, "bands": {"method": "Each method is a self-consistent run in VASP 6.6.1 (our patched build) on the structure above, with a Gaussian smearing of 0.08 eV and no spin–orbit coupling. Our own script unfolds its orbitals by projecting them on the host's Bloch states. A doped cell's band edge is where most of the weight of the host's edge state has gone, so the dopant's own states may lie in the gap beyond it. Where the dopant splits degenerate states, an edge or valley is the mean of those that fold onto one k-point of the cell. Changes are from the same cell with no dopant, and an edge's own shift is against the mean potential at the cores of the host's atoms beyond the dopant's neighbours. A share on an atom is that of the weight within all the atoms' spheres. Carriers count as free where over half of their orbital (or 35%, if that gives a whole number of them) lies on the host's few states nearest the edge, or nearly all on its nearest dozen, and the edge itself holds some. Two filled orbitals that share one such state evenly count as one. The plane waves reach 330 eV, with the PAW files Br_GW, Cd_GW and Se_GW. The undoped host's Fermi surface for that many carriers comes from fine k-meshes of its primitive cell, in the same method, at 0 K, and gives the rigid bands' values. The unfolded band's shift and slope at one pair of k-points then give the values with the dopant, and those with the same carriers in a uniform background in its place. Those points lie away from the array's Bragg planes, on HSE06's surface for the nearest of 0.5, 1, 2 or 3 carriers in the cell. An ordered array also slows an orbital just by mixing in the host's states that it folds nearby, as a random alloy wouldn't. So the slope is divided by that which the same mixture of up to 14 of the nearest would have in the rigid bands. The Fermi level and the edges keep the array's repulsion between those states, except among nearly level ones, whose mean is taken. The optical mass is ne²/ε₀ωp², with ωp unscreened, so a measured plasma edge lies lower by about √ε∞. It has no enhancement by phonons. None of these functionals has the carriers' dynamical screening, which narrows a real doped crystal's gap, and only the hybrid has part of their exchange. The absorption edge is the lowest vertical transition that the carriers don't block, whether or not it's allowed, with no excitons or band tails. The band that holds no carriers is taken to shift as its edge does. The array folds host states near the conduction edge onto each other, and the dopant's self-consistent potential mixes them. The scattering potential is the root-mean-square matrix element between those that first become nearly level, about 0.56 eV from the edge and 0.30 Å⁻¹ apart, times the cell's volume. Where a second band is nearly level at the same wavevector, the mean includes the element with it too, which may be zero by symmetry. In the Born approximation the rate of scattering between them goes as its square. It isn't a mobility, and says nothing of scattering between other states. It's left out where the dopant mixes them strongly with further levels.", "known_error": "The masses missed our check against measured plasma energies: for 10 pairs of host and dopant, HSE06's median error was 32%, and the meta-GGAs' 19 to 34%. In HSE06, Mo in In₂O₃ got no mass, and counts as a miss. P in Ge was within 1%, Sn in In₂O₃ about 10% too light, C in GaAs 45% too heavy, and Nb in SrTiO₃ 65% too light. Two labs' masses for Al in ZnO themselves differ by a factor of 1.8. The rise of the absorption edge, or of the Fermi level over the valence edge, missed our check: for 10 donors in oxides and GaN, HSE06's was always above the measured one, by a median of 0.24 eV, or 82%, and the meta-GGAs' by 0.23 to 0.29 eV. It had the right order in 39 of the 41 pairs of one lab's samples that differ by over 0.05 eV. The gap's narrowing by carriers missed our check: for Si in β-Ga₂O₃ and Zn in GaAs, HSE06 gave only about 12% of that inferred from measurements, and the meta-GGAs about 5%. In our tests on F in ZnO and Al in Si, a cutoff of 620 eV with finer grids moved the meta-GGAs' change of gap, Fermi level and mass by at most 1%. For Al in 54 atoms of Si, a finer k-mesh moved HSE06's by 3%, 1% and under 1%. The array's shape matters. For 147 dopants in two shapes of cell, scaled to one concentration, r²SCAN's change of gap differed by a median of 0.012 eV (28% of it), and for one in ten by over 0.04 eV, or more than its own size. Between two shapes of cell, for 120 donors and acceptors in r²SCAN, the dopant's effect on the Fermi level differed by a median of 0.006 eV (2% of its depth), and for one in ten by over 0.04 eV (9%). Its effect on the mass differed by under 4% of the mass for nine in ten.", "r²SCAN, a meta-GGA": {"k_mesh": "3×3×3, through Γ", "spin": "It was run without spin.", "outcome": "Each dopant gives 1 free electron to the host's conduction band, or 2.4×10²⁰ cm⁻³.", "undoped_gap_eV": 1.12, "gap_change_eV": -0.006, "conduction_edge": {"shift_eV": -0.028, "weight_kept_percent": 100, "on_the_dopant_percent": 0.4}, "valence_edge": {"shift_eV": -0.022, "weight_kept_percent": 98, "on_the_dopant_percent": 0.1}, "free_electrons": {"with_the_dopant": {"fermi_level_above_the_conduction_edge_eV": 0.806, "fermi_level_above_the_valence_edge_eV": 1.921, "absorption_edge's_rise_eV": 0.89, "optical_mass_in_electron_masses": 0.262, "unscreened_plasma_energy_eV": 1.14}, "undoped_in_a_uniform_background": {"gap_change_eV": -0.007, "fermi_level_above_the_conduction_edge_eV": 0.815, "absorption_edge's_rise_eV": 0.898, "optical_mass_in_electron_masses": 0.26, "unscreened_plasma_energy_eV": 1.14}, "undoped_with_rigid_bands": {"fermi_level_above_the_conduction_edge_eV": 0.813, "absorption_edge's_rise_eV": 0.903, "optical_mass_in_electron_masses": 0.26, "optical_mass_by_axis": {"across c": 0.269, "along c": 0.242}, "unscreened_plasma_energy_eV": 1.14, "states_at_the_fermi_level_per_eV_cm3": 6.7e+20}, "rigid_bands'_change_with_spin_orbit_coupling": {"fermi_level's_depth_eV": 0.003, "optical_mass_percent": 0}}, "band_at_the_fermi_surface": {"slope_over_the_undoped_band's": 0.99, "with_only_the_seven_nearest_put_down_to_the_array": 0.99, "with_the_array's_own_slowing": 0.99, "weight_kept_percent": 99, "on_the_dopant_percent": 0.6, "mostly_in_its_shell": "s", "on_the_replaced_atom_when_undoped_percent": 0.7}, "scattering_potential_for_electrons_eV_ang3": 99.0}, "TASK, a meta-GGA made for band gaps": {"k_mesh": "3×3×3, through Γ", "spin": "It was run without spin.", "outcome": "Each dopant gives 1 free electron to the host's conduction band, or 2.4×10²⁰ cm⁻³.", "undoped_gap_eV": 2.083, "gap_change_eV": -0.017, "conduction_edge": {"shift_eV": -0.038, "weight_kept_percent": 100, "on_the_dopant_percent": 0.4}, "valence_edge": {"shift_eV": -0.021, "weight_kept_percent": 98, "on_the_dopant_percent": 0.1, "split_between": [{"shift_eV": -0.258, "weight_percent": 7}, {"shift_eV": -0.002, "weight_percent": 91}]}, "free_electrons": {"with_the_dopant": {"fermi_level_above_the_conduction_edge_eV": 0.678, "fermi_level_above_the_valence_edge_eV": 2.744, "absorption_edge's_rise_eV": 0.75, "optical_mass_in_electron_masses": 0.276, "unscreened_plasma_energy_eV": 1.11}, "undoped_in_a_uniform_background": {"gap_change_eV": -0.02, "fermi_level_above_the_conduction_edge_eV": 0.687, "absorption_edge's_rise_eV": 0.756, "optical_mass_in_electron_masses": 0.273, "unscreened_plasma_energy_eV": 1.11}, "undoped_with_rigid_bands": {"fermi_level_above_the_conduction_edge_eV": 0.683, "absorption_edge's_rise_eV": 0.773, "optical_mass_in_electron_masses": 0.274, "optical_mass_by_axis": {"across c": 0.287, "along c": 0.251}, "unscreened_plasma_energy_eV": 1.11, "states_at_the_fermi_level_per_eV_cm3": 7.1e+20}}, "band_at_the_fermi_surface": {"slope_over_the_undoped_band's": 0.99, "with_only_the_seven_nearest_put_down_to_the_array": 0.99, "with_the_array's_own_slowing": 0.99, "weight_kept_percent": 99, "on_the_dopant_percent": 0.5, "mostly_in_its_shell": "s", "on_the_replaced_atom_when_undoped_percent": 0.6}, "scattering_potential_for_electrons_eV_ang3": 140.0}, "LAK, a meta-GGA made for gaps and bonding": {"k_mesh": "3×3×3, through Γ", "spin": "It was run without spin.", "outcome": "Each dopant gives 1 free electron to the host's conduction band, or 2.4×10²⁰ cm⁻³.", "undoped_gap_eV": 1.469, "gap_change_eV": -0.007, "conduction_edge": {"shift_eV": -0.029, "weight_kept_percent": 99, "on_the_dopant_percent": 0.4}, "valence_edge": {"shift_eV": -0.022, "weight_kept_percent": 98, "on_the_dopant_percent": 0.1, "split_between": [{"shift_eV": -0.25, "weight_percent": 7}, {"shift_eV": -0.004, "weight_percent": 91}]}, "free_electrons": {"with_the_dopant": {"fermi_level_above_the_conduction_edge_eV": 0.732, "fermi_level_above_the_valence_edge_eV": 2.194, "absorption_edge's_rise_eV": 0.814, "optical_mass_in_electron_masses": 0.27, "unscreened_plasma_energy_eV": 1.12}, "undoped_in_a_uniform_background": {"gap_change_eV": -0.001, "fermi_level_above_the_conduction_edge_eV": 0.74, "absorption_edge's_rise_eV": 0.828, "optical_mass_in_electron_masses": 0.268, "unscreened_plasma_energy_eV": 1.12}, "undoped_with_rigid_bands": {"fermi_level_above_the_conduction_edge_eV": 0.74, "absorption_edge's_rise_eV": 0.828, "optical_mass_in_electron_masses": 0.268, "optical_mass_by_axis": {"across c": 0.277, "along c": 0.251}, "unscreened_plasma_energy_eV": 1.12, "states_at_the_fermi_level_per_eV_cm3": 6.9e+20}}, "band_at_the_fermi_surface": {"slope_over_the_undoped_band's": 0.99, "with_only_the_seven_nearest_put_down_to_the_array": 0.99, "with_the_array's_own_slowing": 0.99, "weight_kept_percent": 98, "on_the_dopant_percent": 0.7, "mostly_in_its_shell": "s", "on_the_replaced_atom_when_undoped_percent": 0.7}, "scattering_potential_for_electrons_eV_ang3": 140.0}, "no_result": {"HSE06": "It wasn't run in this cell."}, "agreement": "The methods agree on the number of free carriers. At the undoped lattice the gap changes by no more than 0.01 eV in r²SCAN and LAK, and narrows in TASK. Against the rigid bands', the optical mass changes by no more than 8% in r²SCAN, TASK and LAK."}, "run_times": ["PBEsol relaxation of a doped cell in VASP, 6 runs (72 atoms): 338 to 696 s each on 16 vCPUs (AMD EPYC, Intel Xeon).", "r²SCAN relaxation of a doped cell in VASP, 3 runs (72 to 144 atoms): 1,141 to 6,994 s each on 32 vCPUs (AMD EPYC, Intel Xeon).", "r²SCAN bands of the doped cell in VASP (144 atoms): 4,436 s on 32 vCPUs (AMD EPYC).", "r²SCAN bands of the undoped cell in VASP (144 atoms): 2,716 s on 32 vCPUs (AMD EPYC).", "r²SCAN bands of the undoped cell with carriers in a uniform background in VASP (144 atoms): 4,305 s on 32 vCPUs (AMD EPYC).", "TASK bands of the doped cell in VASP (144 atoms): 4,071 s on 32 vCPUs (AMD EPYC).", "TASK bands of the undoped cell in VASP (144 atoms): 3,431 s on 32 vCPUs (Intel Xeon).", "TASK bands of the undoped cell with carriers in a uniform background in VASP (144 atoms): 4,316 s on 32 vCPUs (AMD EPYC).", "LAK bands of the doped cell in VASP (144 atoms): 2,603 s on 32 vCPUs (AMD EPYC).", "LAK bands of the undoped cell in VASP (144 atoms): 3,095 s on 32 vCPUs (AMD EPYC).", "LAK bands of the undoped cell with carriers in a uniform background in VASP (144 atoms): 4,805 s on 32 vCPUs (AMD EPYC).", "r²SCAN stress of the doped cell in VASP (144 atoms): 4,924 s on 32 vCPUs (AMD EPYC).", "r²SCAN stress of the undoped cell in VASP (144 atoms): 5,880 s on 32 vCPUs (Intel Xeon)."]}